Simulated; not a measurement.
{"formula": "ScMg2Pd", "space_group": "Cmcm", "property": "relaxed structure and formation energy", "method": {"name": "r²SCAN", "program": "dft", "known_error": "On alloys and other crystals with few anions or none in our tests, it missed measured formation enthalpies by 0.05 eV per atom and volumes by 1.5% on average. Its competing phases and elements may have used any of our builds. Put on one zero, their energies agreed within 0.13 meV per atom in nine of ten, but about one magnetic run in fifty ended in another state."}, "notes": ["A learned potential took the relaxation's first steps, and DFT finished it. No distortion of lower symmetry was looked for, except any that an order of spins or orbitals brings, so the crystal may be unstable against one.", "The hull is built from a list of measured and predicted phases of these elements, in the same method. Most of those were relaxed by a learned potential and then loosely by DFT, which in a few left the potential's cell as it was.", "In our tests the cohesive energies of 22 transition metals missed by 0.4 eV per atom on average, and a compound carries its elements' errors in proportion.", "The states at the Fermi level are averaged over about 0.1 eV.", "The formation energy is relative to hcp Sc (ferromagnetic in r²SCAN, unlike the real metal; the moments lower that metal by about 40 meV per Sc atom), hcp Mg and fcc Pd (ferromagnetic in r²SCAN, unlike the real metal; the moments lower that metal by about 10 meV per Pd atom).", "Our list of phases has no other structure of this formula, so none was compared."], "structure": {"cell": {"a": 3.996, "b": 9.72, "c": 8.302}, "sites": [["Sc", "4c", 0, 0.0588, 0.25], ["Mg", "8f", 0, 0.3542, 0.0563], ["Pd", "4c", 0, 0.7559, 0.25]], "relaxed_in": "r²SCAN", "before_relaxation": {"source": "a calculated one from the Alexandria database", "space_group": "Cmcm", "cell": {"a": 3.934, "b": 9.841, "c": 8.429}, "sites": [["Sc", "4c", 0, 0.0599, 0.25], ["Mg", "8f", 0, 0.356, 0.0537], ["Pd", "4c", 0, 0.7583, 0.25]]}}, "values": {"formation_energy_eV_per_atom": -0.457, "energy_above_hull_meV_per_atom": 16, "cohesive_energy_eV_per_atom": 3.34, "band_gap_eV": 0.0, "states_at_fermi_level_per_eV_per_atom": 0.56, "unenhanced_sommerfeld_coefficient_mJ_per_K2_per_mol_of_atoms": 1.32, "density_g_per_cm3": 4.12, "volume_Å3_per_atom": 20.15, "magnetic_order": "none", "dimensions_of_bonding": 3, "is_polar": false, "nearest_neighbours_Å": {"Mg–Pd": 2.74, "Sc–Pd": 2.77}, "neighbours": {"Sc": "3 Pd (2 at 2.77 and 1 at 2.94 Å) and 10 Mg (4 at 3.25, 2 at 3.29 and 4 at 3.34 Å)", "Mg": "3 Pd (2 at 2.74 and 1 at 2.76 Å), 4 Mg (1 at 2.98, 2 at 2.99 and 1 at 3.22 Å) and 5 Sc (2 at 3.25, 1 at 3.29 and 2 at 3.34 Å)", "Pd": "6 Mg (4 at 2.74 and 2 at 2.76 Å) and 3 Sc (2 at 2.77 and 1 at 2.94 Å)"}, "shortest_distances_of_other_pairs_Å": {"Sc–Sc": 4.0, "Pd–Pd": 4.0}, "lowest_mixture_of_other_formulas": [{"formula": "ScMg4Pd", "space_group": "Cmmm", "share_of_atoms": 0.643, "formation_energy_eV_per_atom": -0.326, "structure_is_by_analogy": true}, {"formula": "Sc2MgPd2", "space_group": "P4/mbm", "share_of_atoms": 0.357, "formation_energy_eV_per_atom": -0.738, "structure_is_from": "OQMD"}], "energy_above_that_mixture_meV_per_atom": 16}, "notes_on_the_results": {"notes": ["The relaxed crystal is itself among the listed phases, one from OQMD.", "No lower state came from starting with parallel or opposed spins."]}, "run_times": {"relaxation_and_ground_state": ["The learned potential PET-MAD, first guess at the structure, which DFT may not use (8 atoms): 30 s on 4 vCPUs (AMD EPYC).", "r²SCAN single point, 8 runs (8 atoms): from 8 s (240 k-points, light settings) to 18 s (240 k-points, spin-polarised, light settings) on 4 vCPUs (AMD EPYC), summing to 1.7 min.", "r²SCAN single point, 4 runs (16 atoms, spin-polarised, light settings): from 13 s (150 k-points) to 14 s (120 k-points) on 16 vCPUs (AMD EPYC), summing to 54 s.", "r²SCAN relaxation, 2 runs (8 atoms, 240 k-points): 7 s (2 steps) and 14 s (9 steps) on 16 vCPUs (AMD EPYC).", "r²SCAN single point with band energies (8 atoms, 320 k-points, bands at 238 k-points): 14 s on 16 vCPUs (AMD EPYC).", "Together these used 33 vCPU-minutes."]}}